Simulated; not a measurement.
{"material": "amorphous SiO₂/largely crystalline HfO₂ with an oxide layer of 75% Ge and 25% Pm", "family": "dipole layers between amorphous silica and largely crystalline hafnia", "design": {"dopant": "Ge", "codopant": "Pm", "share": 25}, "added_cations_1e14_per_cm2": {"Ge": 5.44, "Pm": 1.81}, "method": "Learned potentials made this structure. NEP89 quenched the two films, and PET-MAD relaxed them, and then, with every mass set to 25 u, melted the middle of the stack at 5000 K, held it at 3200 K for 4.5 ps, cooled it to 1400 K in 9 ps and then to 100 K, and relaxed it. r²SCAN in our DFT code at 500 eV (PAW, Γ point, dipole correction) then relaxed it for up to 12 steps, towards 0.12 eV/Å. Atoms tagged 0 stayed where the potentials put them, and those tagged 2 moved as one body. The undoped stacks' and crystalline oxides' values were calculated beforehand in our DFT code, with the same PAW files. A threshold shift is the vacuum step of a blank, which is the same stack with a layer of HfO₂, less this stack's. The learned potential is poor for open 4f shells, so it melted La in place of Pm, and only the DFT relaxation tells the two apart. There Pm is trivalent, with its 4f electrons held in the core, so their levels are left out of the gap.", "check_against_measurements": "This method missed its check: for six elements, differences between mean shifts were 0.32 V off, where 0.25 was allowed and predicting no change gives 0.44. That supports a large change's direction, and not its size. The other quantities are unchecked. No measured shift was compared for Ge. No measured shift was compared for Pm.", "limits": "There is no silicon channel, gate metal or fixed charge, and the layer was put at the interface by hand. The potentials have no explicit long-range electrostatics. PET-MAD's energies favour large dipoles more than r²SCAN's do, so it probably exaggerates differences between layers. The slab's free faces can set its gap. The melt's height is fixed by an assumed volume for each oxide, which the added thickness mostly repeats.", "note": "This is one small glass. Its step scatters from glass to glass by 0.6 to 1.2 V, depending on the layer, so only the mean of many is a prediction. A state's shares are as our DFT code divides it among the atoms, and another division would give other shares.", "caution": "Some of these results are doubtful; see the notes after them.", "zero_of_the_shifts": "The blank only adds HfO₂ to HfO₂, which should shift nothing, yet its vacuum step lies 0.26 ± 0.05 V from that of the stack with no layer, for an unknown cause. So the zero of these shifts is unsure by about that much, and those from the blank were mostly more negative than the measured ones. This layer's mean shift is negative from the blank and positive from the stack with no layer, so the calculation doesn't show which way it moves a threshold.", "threshold_shift_of_all_cells_V": {"mean": -0.128, "standard_error": 0.075, "cells": 126, "mean_from_the_stack_with_no_layer": 0.147}, "r2SCAN": {"vacuum_step_hafnia_less_silica_eV": -0.342, "slab_gap_eV": 3.672, "highest_filled_state_shares": {"Si": 0.0, "O": 0.96, "Hf": 0.04, "Ge": 0.0, "Pm": 0.0}, "lowest_empty_state_shares": {"Si": 0.03, "O": 0.53, "Hf": 0.26, "Ge": 0.14, "Pm": 0.03}, "threshold_shift_V": -0.924, "largest_force_left_eV_per_angstrom": 0.047, "dopants": {"Ge": {"effective_coordination_number": 3.99, "oxygen_bond_angstrom": 1.76, "share_of_its_oxygens_on_Si": 0.42, "share_of_its_oxygens_on_Hf": 0.54}, "Pm": {"effective_coordination_number": 6.2, "oxygen_bond_angstrom": 2.422, "share_of_its_oxygens_on_Si": 0.27, "share_of_its_oxygens_on_Hf": 0.64}}, "Si_O_Si_bridges": 41, "oxygens_on_one_Si": 14, "O_O_bonds": 0}, "structure_from_the_learned_potentials": {"cell_angstrom": [10.5, 10.5, 29.0], "elements": "Si O Si O O O O O O Si O O Si O O O Si O O O Si O O O Si O O O O O Si O Si Si Si Si Si Si O O O O O Si Si O O O Si O O Si O Si Si O O Si O Si O O O O Si O O O O O Si O O O O Hf O O O O Hf O O Hf O Hf Hf O O O O O Hf O Hf O Hf O Hf Hf Hf O Hf O Hf O Hf O Hf O O Hf O O Hf O Hf O O O O O O Hf Hf Hf Hf O O O O Hf O O O O O O O O O Hf O O O O Ge O O Ge O O O Ge Pm Ge O O Pm Ge O O Ge O O O O", "tags": "11010110011110111000000011111010111100011100100100101001100110111001000112222112122212121111211211121212221122211211221112111221122222221111221211111111111111111111111", "positions_angstrom": [[8.107, 5.82, 13.995], [1.023, 3.016, 9.6], [9.562, 9.841, 6.366], [1.534, 9.655, 12.448], [8.583, 8.67, 5.758], [8.271, 7.403, 14.43], [0.062, 3.241, 11.952], [3.155, 3.699, 7.921], [9.185, 4.072, 5.661], [3.187, 5.672, 11.331], [3.618, 1.404, 8.648], [10.229, 0.247, 10.966], [7.355, 8.294, 9.651], [2.905, 9.26, 7.654], [4.786, 10.233, 9.665], [7.234, 4.786, 10.216], [3.283, 10.28, 8.893], [1.441, 1.63, 7.357], [7.373, 2.01, 5.841], [2.531, 6.176, 7.371], [7.741, 3.559, 6.292], [5.068, 5.57, 7.651], [2.299, 7.861, 5.43], [6.284, 1.317, 8.112], [5.173, 1.307, 9.24], [8.776, 2.66, 10.058], [8.393, 7.2, 10.27], [4.399, 8.758, 12.452], [8.728, 9.318, 12.721], [8.574, 0.166, 7.383], [5.355, 7.644, 11.69], [7.752, 3.458, 7.948], [7.575, 8.564, 13.547], [7.353, 3.31, 9.528], [8.462, 5.691, 10.811], [8.695, 10.482, 11.548], [7.122, 0.737, 6.856], [2.515, 6.272, 5.753], [0.587, 4.054, 7.376], [7.679, 1.495, 15.614], [5.938, 2.541, 10.049], [3.384, 5.484, 9.762], [2.121, 0.061, 5.453], [1.067, 1.28, 5.788], [1.37, 7.308, 15.135], [4.037, 5.784, 5.276], [10.129, 0.573, 5.453], [2.042, 10.045, 9.888], [3.575, 5.255, 8.205], [0.416, 9.106, 6.878], [9.845, 5.04, 10.23], [7.108, 8.424, 6.457], [2.67, 8.035, 14.264], [5.492, 5.781, 6.09], [1.964, 9.177, 6.328], [7.828, 9.753, 10.286], [4.594, 6.228, 11.891], [1.657, 3.068, 8.093], [7.347, 8.009, 8.016], [10.156, 3.456, 10.371], [5.837, 7.894, 10.169], [6.373, 9.893, 6.298], [6.708, 7.634, 12.534], [2.063, 6.856, 11.499], [1.32, 0.156, 11.189], [0.985, 2.749, 5.079], [1.237, 5.369, 5.205], [8.247, 1.287, 12.35], [6.233, 7.219, 5.824], [6.572, 4.59, 5.764], [0.334, 4.105, 5.776], [6.614, 5.35, 14.419], [10.001, 3.125, 16.574], [2.469, 8.118, 22.101], [0.706, 3.184, 23.916], [4.218, 7.004, 22.388], [5.963, 5.597, 21.902], [0.778, 9.454, 19.889], [4.147, 1.452, 20.263], [7.722, 0.377, 23.853], [5.034, 3.168, 17.575], [4.214, 3.188, 23.914], [0.712, 0.375, 23.859], [4.212, 1.753, 22.389], [10.204, 0.483, 15.432], [0.718, 7.001, 22.394], [9.691, 5.383, 19.852], [7.71, 3.187, 23.912], [7.654, 6.523, 16.899], [0.972, 4.128, 19.676], [4.508, 9.565, 19.835], [2.178, 1.484, 11.593], [9.46, 4.337, 23.489], [7.775, 1.434, 20.315], [5.875, 6.017, 16.124], [2.456, 0.34, 21.904], [9.395, 10.436, 19.829], [0.786, 6.714, 20.219], [8.766, 4.665, 16.992], [2.46, 4.336, 23.489], [2.487, 0.122, 19.736], [5.962, 2.868, 22.094], [0.808, 7.858, 18.455], [4.21, 5.628, 23.855], [0.708, 1.75, 22.387], [4.224, 8.436, 23.916], [7.684, 7.918, 18.403], [9.997, 6.082, 17.954], [5.963, 4.338, 23.483], [7.717, 8.437, 23.914], [5.968, 8.12, 22.092], [6.02, 0.529, 19.853], [2.337, 6.124, 18.07], [9.461, 5.597, 21.908], [2.698, 5.159, 19.864], [8.485, 5.546, 12.428], [9.471, 9.589, 23.485], [9.471, 8.118, 22.1], [4.085, 4.021, 19.111], [4.155, 10.16, 15.222], [5.857, 1.245, 17.93], [0.722, 8.433, 23.921], [6.429, 9.526, 14.268], [5.96, 0.511, 15.978], [0.407, 2.617, 18.392], [7.713, 1.753, 22.383], [5.971, 9.586, 23.484], [7.401, 9.503, 19.673], [1.469, 2.565, 14.095], [5.965, 0.344, 21.902], [7.709, 5.629, 23.861], [7.718, 7.004, 22.388], [4.214, 0.377, 23.857], [2.459, 2.865, 22.104], [9.466, 0.343, 21.898], [2.454, 5.592, 21.906], [8.065, 6.702, 19.968], [4.582, 2.049, 15.942], [4.227, 4.832, 16.448], [5.548, 7.581, 17.967], [0.712, 5.626, 23.866], [2.469, 9.586, 23.489], [6.688, 4.145, 17.118], [9.46, 2.871, 22.096], [9.06, 4.844, 14.886], [0.98, 8.139, 16.408], [1.68, 7.983, 12.74], [4.974, 7.443, 15.187], [1.732, 5.743, 15.36], [4.228, 8.059, 18.999], [2.707, 8.778, 18.42], [3.945, 6.823, 20.203], [1.923, 1.058, 18.046], [4.56, 8.785, 14.231], [2.222, 1.103, 15.761], [2.487, 4.988, 16.723], [9.498, 8.785, 18.377], [2.068, 3.366, 17.131], [9.356, 2.449, 14.105], [1.747, 2.946, 12.443], [9.457, 1.0, 18.095], [0.56, 1.475, 20.2], [8.86, 0.396, 16.534], [2.773, 4.301, 12.079], [7.529, 9.736, 16.825], [0.42, 7.343, 13.786], [9.048, 3.788, 18.854]]}, "structure_after_r2SCAN": {"cell_angstrom": [10.5, 10.5, 29.0], "elements": "Si O Si O O O O O O Si O O Si O O O Si O O O Si O O O Si O O O O O Si O Si Si Si Si Si Si O O O O O Si Si O O O Si O O Si O Si Si O O Si O Si O O O O Si O O O O O Si O O O O Hf O O O O Hf O O Hf O Hf Hf O O O O O Hf O Hf O Hf O Hf Hf Hf O Hf O Hf O Hf O Hf O O Hf O O Hf O Hf O O O O O O Hf Hf Hf Hf O O O O Hf O O O O O O O O O Hf O O O O Ge O O Ge O O O Ge Pm Ge O O Pm Ge O O Ge O O O O", "tags": "11010110011110111000000011111010111100011100100100101001100110111001000112222112122212121111211211121212221122211211221112111221122222221111221211111111111111111111111", "positions_angstrom": [[8.294, 5.379, 14.007], [1.063, 2.918, 9.6], [9.562, 9.841, 6.366], [1.628, 9.366, 12.557], [8.583, 8.67, 5.758], [8.437, 6.966, 14.437], [0.135, 2.982, 11.981], [3.155, 3.699, 7.921], [9.185, 4.072, 5.661], [3.254, 5.436, 11.348], [3.615, 1.314, 8.817], [10.346, -0.171, 10.949], [7.386, 8.128, 9.672], [2.905, 9.26, 7.654], [4.922, 10.084, 9.58], [7.281, 4.635, 10.256], [3.36, 10.153, 8.953], [1.441, 1.63, 7.357], [7.373, 2.01, 5.841], [2.531, 6.176, 7.371], [7.741, 3.559, 6.292], [5.068, 5.57, 7.651], [2.299, 7.861, 5.43], [6.284, 1.317, 8.112], [5.215, 1.206, 9.282], [8.819, 2.502, 10.046], [8.438, 7.006, 10.221], [4.544, 8.432, 12.554], [8.853, 8.914, 12.722], [8.574, 0.166, 7.383], [5.458, 7.34, 11.73], [7.752, 3.458, 7.948], [7.732, 8.121, 13.562], [7.399, 3.183, 9.539], [8.533, 5.516, 10.824], [8.833, 10.143, 11.615], [7.122, 0.737, 6.856], [2.515, 6.272, 5.753], [0.587, 4.054, 7.376], [7.992, 0.998, 15.586], [6.006, 2.396, 10.118], [3.408, 5.437, 9.761], [2.121, 0.061, 5.453], [1.067, 1.28, 5.788], [1.598, 6.784, 15.181], [4.037, 5.784, 5.276], [10.129, 0.573, 5.453], [2.236, 9.692, 10.001], [3.575, 5.255, 8.205], [0.416, 9.106, 6.878], [9.913, 4.865, 10.24], [7.108, 8.424, 6.457], [2.822, 7.65, 14.32], [5.492, 5.781, 6.09], [1.964, 9.177, 6.328], [7.879, 9.547, 10.358], [4.682, 5.926, 11.903], [1.657, 3.068, 8.093], [7.347, 8.009, 8.016], [10.202, 3.284, 10.415], [5.886, 7.691, 10.21], [6.373, 9.893, 6.298], [6.833, 7.245, 12.531], [2.135, 6.602, 11.58], [1.424, -0.188, 11.243], [0.985, 2.749, 5.079], [1.237, 5.369, 5.205], [8.515, 0.949, 12.457], [6.233, 7.219, 5.824], [6.572, 4.59, 5.764], [0.334, 4.105, 5.776], [6.802, 4.916, 14.418], [10.264, 2.582, 16.523], [2.819, 7.399, 22.098], [1.056, 2.465, 23.913], [4.568, 6.285, 22.384], [6.313, 4.879, 21.899], [1.129, 8.817, 19.897], [4.475, 0.792, 20.256], [8.072, -0.342, 23.85], [5.366, 2.608, 17.594], [4.564, 2.469, 23.911], [1.062, -0.344, 23.856], [4.561, 1.034, 22.386], [10.546, 0.034, 15.378], [1.068, 6.282, 22.391], [10.002, 4.698, 19.859], [8.059, 2.468, 23.909], [7.958, 5.963, 16.851], [1.267, 3.46, 19.633], [4.853, 8.923, 19.819], [2.213, 1.2, 11.543], [9.81, 3.618, 23.486], [8.128, 0.758, 20.302], [6.113, 5.535, 16.16], [2.806, -0.378, 21.901], [9.726, 9.803, 19.808], [1.126, 6.017, 20.23], [9.028, 4.103, 16.991], [2.81, 3.617, 23.486], [2.82, -0.498, 19.689], [6.311, 2.15, 22.091], [1.13, 7.232, 18.512], [4.56, 4.909, 23.852], [1.058, 1.032, 22.384], [4.574, 7.717, 23.913], [8.042, 7.243, 18.447], [10.245, 5.487, 17.99], [6.313, 3.619, 23.48], [8.067, 7.718, 23.911], [6.318, 7.402, 22.089], [6.354, -0.113, 19.843], [2.59, 5.49, 18.067], [9.811, 4.878, 21.905], [2.971, 4.521, 19.863], [8.639, 5.276, 12.418], [9.821, 8.87, 23.482], [9.821, 7.4, 22.097], [4.323, 3.37, 19.094], [4.351, 9.708, 15.323], [6.168, 0.685, 17.934], [1.072, 7.715, 23.918], [6.597, 9.054, 14.326], [6.275, 0.002, 15.971], [0.712, 1.983, 18.338], [8.063, 1.034, 22.38], [6.32, 8.867, 23.481], [7.698, 8.857, 19.626], [1.652, 2.176, 14.057], [6.315, -0.375, 21.899], [8.059, 4.91, 23.858], [8.067, 6.285, 22.385], [4.564, -0.342, 23.854], [2.809, 2.146, 22.101], [9.816, -0.375, 21.894], [2.804, 4.874, 21.903], [8.38, 6.032, 20.007], [4.89, 1.56, 15.94], [4.515, 4.276, 16.467], [5.882, 6.933, 17.982], [1.062, 4.907, 23.863], [2.819, 8.868, 23.486], [6.977, 3.63, 17.131], [9.81, 2.152, 22.092], [9.248, 4.334, 14.834], [1.198, 7.525, 16.494], [1.756, 7.688, 12.851], [5.118, 6.949, 15.26], [2.058, 5.232, 15.31], [4.555, 7.413, 19.014], [3.038, 8.125, 18.428], [4.274, 6.15, 20.186], [2.263, 0.464, 17.97], [4.695, 8.317, 14.334], [2.58, 0.762, 15.726], [2.775, 4.429, 16.677], [9.813, 8.152, 18.446], [2.315, 2.794, 17.013], [9.675, 2.011, 14.196], [1.836, 2.663, 12.415], [9.801, 0.38, 18.057], [0.9, 0.815, 20.154], [9.187, -0.128, 16.464], [2.863, 4.002, 11.989], [7.876, 9.213, 16.77], [0.582, 6.902, 13.888], [9.329, 3.162, 18.818]]}, "notes_on_the_results": {"known_limit": "Where our DFT code holds a lanthanide's 4f shell in the core, it uses pslibrary's PAW files with an added f projector. That projector was set by agreement with VASP, so a repeat in VASP isn't wholly independent. "}, "run_times": ["melt and quench of 2 cells with the learned potential PET-MAD, 64 runs (167 atoms): 2,065 to 4,726 s each on 4 vCPUs (AMD EPYC, Intel Xeon).", "r²SCAN relaxation in our DFT code, 127 runs (167 atoms): 105 to 1,175 s each on 16 vCPUs (AMD EPYC, Intel Xeon).", "HSE06 single point in our DFT code, 4 runs (167 atoms): 451 to 855 s each on 16 vCPUs (AMD EPYC)."]}